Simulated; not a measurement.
{"step": "CH2OH* → CHOH* + H*", "face": "β-Mo₂N(001)", "about": "Part of a network of reactions for the thermal atomic layer deposition of Mo2N on itself. The slab was cut from the crystal at rev-vdW-DF2's lattice (a = 4.244, c = 7.987 Å), and is 10.3 Å thick, with its lowest 67% of atoms held and Mo and N outermost. In rev-vdW-DF2 it had the lowest surface energy of 12 endings with the film's own formula, of 8 low-index faces that aren't polar, each in its smallest cell. In rev-vdW-DF2's tests of this slab with Cl, CO and an adatom, a finer k-mesh than the energies' moved an energy of adsorption by up to 0.03 eV (1.3%), a wider cell (where the site was the same) by 0.01 eV (0.4%), and more held layers by 0.01 eV (0.6%), where the percentages are of those energies' mean size. In rev-vdW-DF2 3.5% of the bulk crystal's phonon modes are imaginary, down to 125i cm⁻¹, so it may distort, though this slab didn't. By that functional's static energies this ending would take up more N wherever the film is stable, so a lone fragment here binds to a face that would probably be partly covered. Vibrations are taken on a rigid slab, so by the reduced mass the stretch of a bond to one of its N, other than H's, can be a quarter or more too low. The film is taken to be this form of the crystal, though it may grow in another, or be amorphous.", "method": "Plane-wave PAW DFT in our DFT code. rev-vdW-DF2 made the structures and vibrations, from starts that learned potentials proposed, and r²SCAN+rVV10, optB88-vdW and RPBE are single points on those structures. optB88-vdW is close kin to rev-vdW-DF2, so their agreement shows little, and RPBE has no dispersion, so it binds large fragments too weakly. A star marks what is adsorbed. Each fragment is alone in its cell on a clean face, where a film that grows is crowded and rough. Energies are electronic, with no zero-point energy unless they say so. The slab is Mo72N36, with its lowest 72 atoms held, in a cell of 1.08 nm² by 25 Å, with a dipole correction. Its k-mesh is 2×2 shifted for structures and 3×3 shifted for energies, which are extrapolated from a Gaussian smearing of 0.2 eV. Each energy had a search for lower electronic states. rev-vdW-DF2's also tested for a magnet, and the other methods have spin only where it found one. Wavenumbers are with the slab held still, so by the reduced mass the stretch of a bond to one of its atoms is too low, by up to about half where that atom is much the lighter. Reactants and products are each at their lowest found, and apart, from runs that aren't among those timed here. Atoms count as bonded within 1.22 times the sum of their covalent radii plus 0.1 Å, and hollows of different stacking aren't told apart.", "search": "The learned potential PET-MAD began 18 scans and 40 guesses with the bonds half made, and refined the lowest, which it also tried at 24 other places. Another learned potential climbed from 32 copies of the lowest tops. DFT tried 4 of the lowest paths, and a lower one may exist. Moves between sites and conformers are taken to be faster than the step. One calculator jumped between all these structures, which is the likely cause of any warning on its trajectory's energy.", "known_errors": ["Against 15 barriers of small molecules on Ru, Rh, Ir and NiAl, derived from measurements (three are those of functionals that match molecular beams, one of them RPBE), the mean absolute error was 0.41 eV (46% of the mean size) in rev-vdW-DF2, 0.50 (55%) in r²SCAN+rVV10, 0.35 (39%) in optB88-vdW and 0.16 (18%) in RPBE. On average rev-vdW-DF2 put the 7 from the gas 0.56 eV (77%) too low, the 5 splittings on the surface 0.29 eV (31%) too low and the 3 recombinations 0.28 eV (22%) too high. In rev-vdW-DF2, 29 differences between them of over 0.2 eV (0.87 on average) were 58% off, and 86% had the right sign. So rev-vdW-DF2 missed our pass mark (0.2 eV and 25%, with differences under 50% off and 85% right in sign). RPBE met it. Trends between faces are barely tested. No measured case had a halogen, a precursor or a large ligand, or was on Mo or a silicide.", "A random 162 steps were searched again on PET-MAD alone, about three times as hard and from another seed. In rev-vdW-DF2 its top was over 0.1 eV lower (about 14% of a typical barrier) in 24, and that much higher in 11. Only 10 of the lower ones were converged saddles that lead to the products, and those were at most 0.5 eV lower.", "As a test of the program alone, VASP made r²SCAN+rVV10 single points on the same structures for 1099 steps of smaller fragments without spin. Its barriers differed from our DFT code's by a mean 0.004 eV (0.6% of their mean size), and by at most 0.03."], "outcome": "The top is a saddle that was converged on DFT's forces, with a negative curvature along its mode. DFT relaxations from its two sides gave the structures before and after it. Those could stop at 0.05 eV/Å, so either may be a shelf and no true minimum.", "top_above_the_reactants_eV": {"rev-vdW-DF2": 0.7, "r²SCAN+rVV10": 0.75, "optB88-vdW": 0.77, "RPBE": 0.87, "range": "0.17 eV, 22% of their mean size (0.07 eV without RPBE)"}, "reaction_energy_eV": {"rev-vdW-DF2": 0.07, "r²SCAN+rVV10": 0.14, "optB88-vdW": 0.18, "RPBE": 0.31, "range": "0.24 eV, 137% of their mean size (0.11 eV without RPBE)", "signs": "agree"}, "rates": {"about": "By transition-state theory, at kT/h over the highest in free energy of the top and the two sides, with no tunnelling, diffusion or count of equivalent paths. Where two fragments meet, a constant is per site, and is to be multiplied by both coverages. The adsorbate's atoms vibrate harmonically on a rigid slab, with imaginary modes and those under 50 cm⁻¹ raised to that, which understates the entropy of what is loosely bound.", "°C": [200, 300, 400], "forward": {"rev-vdW-DF2_zero_point_change_to_the_top_eV": -0.15, "rev-vdW-DF2_prefactor_over_the_top_at_300_°C_per_s": "5.5e+12", "log10_rate_constant_per_s": {"rev-vdW-DF2": [6.9, 7.9, 8.7], "r²SCAN+rVV10": [6.3, 7.5, 8.3], "optB88-vdW": [6.1, 7.3, 8.2], "RPBE": [5.0, 6.4, 7.4], "range": [1.9, 1.5, 1.3], "range_without_RPBE": [0.8, 0.6, 0.5]}}, "backward": {"rev-vdW-DF2_zero_point_change_to_the_top_eV": 0.06, "rev-vdW-DF2_prefactor_over_the_top_at_300_°C_per_s": "6.3e+12", "log10_rate_constant_per_s": {"rev-vdW-DF2": [5.5, 6.8, 7.7], "r²SCAN+rVV10": [5.7, 6.9, 7.8], "optB88-vdW": [5.9, 7.1, 7.9], "RPBE": [6.1, 7.3, 8.1], "range": [0.6, 0.5, 0.4], "range_without_RPBE": [0.4, 0.3, 0.2]}}}, "in_rev-vdW-DF2": {"apart": {"CH2OH*": "C to 1 Mo; O to 1 Mo", "CHOH*": "C to 2 Mo; O to 1 Mo", "H*": "H to 4 Mo"}, "along_the_path": {"before": {"eV_against_the_top_on_the_structures_mesh": -0.42, "parting_C1–H3_Å": 1.15, "bonded": "C to 2 Mo; H to 1 Mo; O to 1 Mo"}, "top": {"eV_against_the_top_on_the_structures_mesh": 0.0, "parting_C1–H3_Å": 1.69, "bonded": "C to 2 Mo; H to 1 Mo; O to 1 Mo"}, "after": {"eV_against_the_top_on_the_structures_mesh": -0.62, "parting_C1–H3_Å": 3.76, "bonded": "C to 2 Mo; H to 4 Mo; O to 1 Mo"}}, "at_the_top": {"bonds_to_the_slab_Å": {"C1–Mo(s)": [2.19, 2.29], "H3–Mo(s)": [1.75], "O4–Mo(s)": [2.32]}, "own_bonds_Å": {"C1–H2": 1.1, "C1–O4": 1.47, "O4–H5": 0.98}, "bader_charge_e": -0.74, "bader_charges_e": {"C1": -0.05, "H2": 0.02, "H3": -0.19, "O4": -1.08, "H5": 0.56}, "work_function_eV": {"clean": 4.15, "with_it": 3.7}, "d_band_centre_of_the_bonded_atoms_when_clean_eV": -0.32, "largest_move_of_a_slab_atom_Å": 0.21, "wavenumbers_cm-1": "760i 128 215 298 357 417 472 677 824 944 1108 1275 1740 2920 3547", "structure_Å": "C1 0.00 0.00 1.34; H2 -0.18 0.51 2.30; H3 1.45 0.86 1.44; O4 0.34 -1.40 1.65; H5 0.80 -1.45 2.51; Mo(s) 1.41 0.75 -0.31; Mo(s) -1.43 0.62 -0.20; Mo(s) 1.37 -2.22 -0.26"}}, "doubts": ["Some of these results are doubtful; see the notes after them."], "notes_on_the_results": {"doubts": ["CH2OH* had the program's warning on its electronic state: density in vacuum.", "CHOH* had the program's warning on its electronic state: density in vacuum.", "The top had the program's warning on its electronic state: density in vacuum."]}, "run_times": ["a search for a fragment's poses with the learned potential PET-MAD (113 atoms): 406 s on 16 vCPUs (AMD EPYC).", "a search for a step's saddles with the learned potential PET-MAD (113 atoms): 857 s on 16 vCPUs (Intel Xeon).", "rev-vdW-DF2 search for a saddle and its ends in our DFT code, with the learned potential PET-MAD choosing the steps, 2 runs (113 atoms): 2,205 to 2,888 s each on 16 vCPUs (Intel Xeon).", "rev-vdW-DF2 relaxation of a slab in our DFT code (108 atoms): 56 s on 16 vCPUs (AMD EPYC).", "rev-vdW-DF2 single point on a slab in our DFT code, with a search for lower electronic states, 3 runs (108 to 113 atoms): 35 to 538 s each on 16 vCPUs (AMD EPYC, Intel Xeon).", "r²SCAN+rVV10 single point on a slab in our DFT code, with a search for lower electronic states, 2 runs (108 to 113 atoms): 187 to 332 s each on 16 vCPUs (AMD EPYC, Intel Xeon).", "optB88-vdW single point on a slab in our DFT code, with a search for lower electronic states, 2 runs (108 to 113 atoms): 193 to 247 s each on 16 vCPUs (Intel Xeon).", "RPBE single point on a slab in our DFT code, with a search for lower electronic states, 2 runs (108 to 113 atoms): 180 to 194 s each on 16 vCPUs (Intel Xeon).", "searches for saddles and their ends with a learned potential, and not DFT (113 atoms): 15 s on one shared H100.", "rev-vdW-DF2 force constants of an adsorbate by finite differences in our DFT code (113 atoms): 532 s on 16 vCPUs (AMD EPYC)."]}